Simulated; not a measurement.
{"formula": "Fe4SnSb12", "space_group": "Im-3", "property": "magnetic moments under pressure", "method": {"name": "r²SCAN, from cells of slightly less and more volume with the shape and atoms relaxed, at 0 K", "program": "dft", "known_error": "In our tests of r²SCAN on three strongly magnetic metals, the net moment's fall with pressure was within 12% of the measured one in two of them, but three times too small in YFe₂, and in 29 crystals whose d ln m/d ln V was 1 or more, another meta-GGA found no magnetic order in half, and typically differed by a factor of two in the rest."}, "notes": ["The values leave out spin–orbit coupling.", "The remaining notes are on the crystal's structure and ground state.", "r²SCAN puts the magnetic metals Cr, Fe and Co too low in energy beside many of their compounds, so one that has been made can seem unstable, most of all where that element is among its competing phases.", "r²SCAN can give a metal moments that are too large, or that the real one lacks, and can choose the wrong order."], "values": {"log_moment_slope_with_log_volume": 2.92, "hydrostatic_bulk_modulus_GPa": 71.7}, "structure": {"cell": {"a": 9.247}, "sites": [["Fe", "8c", 0.25, 0.25, 0.25], ["Sn", "2a", 0, 0, 0], ["Sb", "24g", 0, 0.1578, 0.3361]], "relaxed_in": "r²SCAN", "starting_structure": "a calculated one from the Alexandria database"}, "ground_state": {"method": "r²SCAN", "program": "dft", "energy_above_hull_meV_per_atom": 87, "magnetic_order": "antiferromagnetic"}, "notes_on_the_results": {"notes": ["With 2% less and more volume (steps of 0.02 in ln V), and the shape and atoms relaxed, in the same magnetic order, the pressure changes by +1.52 and −1.35 GPa, which is a bulk modulus of 71.7 GPa.", "The integral of the spin density's size, which is 0.50 μB per atom, changes by −5.73% when squeezed and by +5.96% when stretched, so d ln m/d ln V is 2.92."]}, "run_times": {"this_property": ["r²SCAN relaxation in a fixed cell, 3 runs (34 atoms, 108 k-points, spin-polarised): from 48 s (3 steps) to 80 s (1 step) on 16 vCPUs, summing to 3.0 min."]}}